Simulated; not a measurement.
{"title": "Ligand exchange on a hydrogen-ended face, on Si₀.₅Ge₀.₅(100)-(2×1), with one H on each dimer atom: AlMe₂(OiPr) monomer binds at Si–H and loses Me as CH₄", "sort": "ligand exchange on a hydrogen-ended face", "process": "Steps of this sort occur in a precursor's half-cycle of atomic layer deposition. These molecules and this surface are one of many combinations that were calculated for comparison, and need not be a working process.", "equation": "Si–H* + AlMe₂(OiPr) → Si–AlMe(OiPr)* + CH₄", "notation": "A star marks what is bound to the surface. Me is methyl and OiPr is isopropoxo. AlMe₂(OiPr) arrives as a monomer. Such compounds can form dimers or chains, and the energies leave out what it takes to part those.", "surface": "Si₀.₅Ge₀.₅(100)-(2×1), with one H on each dimer atom", "molecules": ["AlMe₂(OiPr), isopropoxodimethylaluminium (DMAI)", "CH₄, methane"], "series": [{"series": "on several surfaces: AlMe₂(OiPr) monomer binds at X–H and loses Me as CH₄", "what_changes": "the surface", "here": "Si₀.₅Ge₀.₅(100)-(2×1), with one H on each dimer atom"}, {"series": "on Si₀.₅Ge₀.₅(100)-(2×1), with one H on each dimer atom: a precursor of Al binds at Si–H and loses Me as CH₄", "what_changes": "the rest of the precursor", "here": "AlMe₂(OiPr) monomer"}], "method": {"slab": "The slab was cut from the bulk crystal, with 7 atomic layers and an H-capped back. The lowest 2 layers and their H are held. The cell has r²SCAN+rVV10's own lattice constants. The alloy is one random arrangement, with each layer half Ge and every dimer Si–Ge, whereas Ge gathers at a real face. For this record DFT relaxed all but the 32 held atoms of the slab's 80 (Ge₂₈Si₂₈H₂₄), in a periodic cell of 11.07 by 11.07 Å at 90° (1.22 nm²) that is 27.5 Å high.", "dft": "Plane-wave PAW DFT in our DFT code, with a cutoff of 540 eV (around which the plane waves fade out), a 2×2 mesh of k-points shifted from Γ by 0.5 and 0.5 of a step, Gaussian smearing of 0.01 eV and a dipole correction. Each gas is one molecule in a box, at the same cutoff. Structures were converged on r²SCAN+rVV10's own forces, to 0.03 eV/Å unless a doubt says otherwise, by our optimiser, in which a learned potential only chooses the next point. Each energy is then a single point with a search for lower electronic states, magnetic ones included. The values in HSE06-D3(BJ), rev-vdW-DF2, RPBE and ωB97M-V are such single points on r²SCAN+rVV10's structures, and not those methods' own minima or saddles. RPBE has no dispersion term, so can put a state that dispersion binds, as it does a large adsorbed molecule, far too high.", "search": "Paths were searched with the potential PET-MAD (PET-MAD-S 1.6, learned from r²SCAN without spin), with D3(BJ) added. From 6 choices of reacting atoms it relaxed 224 poses with the bonds half made, tried to climb from 32 of them to saddles, and drove the bonds from 20 other starts, and found 20 paths, repeats included. The choices were of these sorts: at a SiH bonded to three Ge, with that group's own hydrogen; at a SiH bonded to two Ge and one Si, with that group's own hydrogen; at a SiH bonded to one Ge and two Si, with that group's own hydrogen. A second learned potential made 163 further searches for saddles and relaxed 200 poses of the adsorbed gas. The path that is given began as the second potential's proposal. 10 of the lowest paths were then tried in DFT. The record gives one that runs downhill from the gas if there is one, and otherwise the lowest, preferring those without side reactions. Each saddle has a negative curvature in DFT, and was followed down on both sides. A lower path, or another reaction altogether, may exist. Any barrier between the gas and the path's start wasn't searched for in DFT.", "clusters": "A value “on a cluster” is the slab's in ωB97M-V, plus the named method's less ωB97M-V's on C5H23AlGeOSi3, which is cut from each structure around the reacting atoms, with H on its 8 cut bonds. A gas is its own cluster. Those runs are our DFT code's, all-electron and scalar-relativistic, with the functionals in x2c-TZVPPall with added diffuse functions, and with no counterpoise correction. CCSD(T) is on restricted Hartree–Fock orbitals, with a frozen core and frozen natural orbitals, in x2c-TZVPPall, and MP2 adds the step to x2c-QZVPPall with diffuse functions, without extrapolating. Whatever the cluster leaves out, such as most of a molecule's binding by dispersion, stays the hybrid's. As a test of the cut, the change from r²SCAN+rVV10 to ωB97M-V in the barrier differs by 0.04 eV between cluster and slab, or 3% of that value.", "zero_point_terms": "They are harmonic, from the vibrations of 16 atoms at and around the reacting bonds, with all the others held. Each is for r²SCAN+rVV10's own states, and needn't suit a method whose value is between others. None is given for a value whose free molecule isn't wholly among those atoms.", "warnings": "The optimiser's points go through the program's interface for dynamics, which can warn of a trajectory's energy whenever the search jumps to an unrelated structure. A real change of electronic state at a given structure shows against its single point, and is then listed as a doubt."}, "known_errors": ["This sort of step hasn't been checked against measurements. Where 17 of our saddles' energies from the gas were set against experiments, mostly for small molecules on silicon and metals, r²SCAN+rVV10 was off by 0.38 eV on average (70% of their mean size), and too low in 16. On the same structures the error was 0.30 eV (55%) in rev-vdW-DF2, 0.28 eV (51%) in RPBE.", "In 97 random steps of this kind, searched with one potential, a second search with twice the tries found a path more than 0.1 eV lower, or one with no barrier, in 16, where barriers averaged 0.9 eV. Three slower ones hadn't ended, and neither search can find a mechanism that wasn't among its routes.", "On our structures, mostly of non-metals, VASP's single points repeated 133 of r²SCAN+rVV10's barriers to 0.008 eV on average (1% of their mean size), and 159 reaction energies to 0.012 eV (1%). A finer k-mesh moved such values by under 0.01 eV on average (under 1%), and by 0.17 eV at most.", "Energies are electronic ones, extrapolated to no smearing, with no zero-point, thermal or entropy terms and no spin–orbit coupling. They hold for this slab and coverage, and the slab's size wasn't varied for this case."], "reacting_bonds": {"site_and_mechanism": "at a SiH bonded to one Ge and two Si, with that group's own hydrogen", "bonds_to_form": ["H79–C86", "Al81–Si55"], "bonds_to_break": ["Si55–H79", "Al81–C86"]}, "outcome": "One saddle was found on the path.", "values": [{"quantity": "barrier", "definition": "The energy of the saddle less that of the path's start.", "eV": {"r²SCAN+rVV10": 1.11, "CCSD(T) on a cluster": 1.46, "HSE06-D3(BJ)": 1.15, "rev-vdW-DF2": 1.1, "RPBE": 1.03, "ωB97M-V": 1.51}, "agreement": "The slab's 4 methods with dispersion span 0.41 eV, or 37% of r²SCAN+rVV10's value.", "zero_point_term_to_add_eV": {"r²SCAN+rVV10": -0.03}}, {"quantity": "saddle's energy from the gas", "definition": "The energy of the saddle less that of the reactants apart. It's negative where the saddle lies below the gas's level.", "eV": {"r²SCAN+rVV10": 0.52, "CCSD(T) on a cluster": 0.82, "HSE06-D3(BJ)": 0.44, "rev-vdW-DF2": 0.58, "RPBE": 1.45, "ωB97M-V": 0.84}, "agreement": "The slab's 4 methods with dispersion agree on the sign, and span 0.40 eV, or 77% of r²SCAN+rVV10's value. RPBE, without dispersion, has the same sign as r²SCAN+rVV10."}, {"quantity": "reverse barrier", "definition": "The energy of the saddle less that of the path's end.", "eV": {"r²SCAN+rVV10": 1.54, "CCSD(T) on a cluster": 1.91, "HSE06-D3(BJ)": 1.66, "rev-vdW-DF2": 1.56, "RPBE": 1.58, "ωB97M-V": 1.86}, "agreement": "The slab's 4 methods with dispersion span 0.32 eV, or 21% of r²SCAN+rVV10's value.", "zero_point_term_to_add_eV": {"r²SCAN+rVV10": -0.12}}, {"quantity": "largest rise", "definition": "Each method's own largest rise from one state to a later one, between the reactants and the products, among the states that it calculated. In r²SCAN+rVV10 it's from the path's start to the saddle.", "eV": {"r²SCAN+rVV10": 1.11, "CCSD(T) on a cluster": 1.46, "HSE06-D3(BJ)": 1.15, "rev-vdW-DF2": 1.1, "RPBE": 1.45, "ωB97M-V": 1.51}, "agreement": "The slab's 4 methods with dispersion span 0.41 eV, or 37% of r²SCAN+rVV10's value.", "zero_point_term_to_add_eV": {"r²SCAN+rVV10": -0.03}}, {"quantity": "adsorption energy", "definition": "The energy of the path's start less that of the reactants apart. It's negative where the gas binds, before it reacts. Only places near the reacting sites were searched.", "eV": {"r²SCAN+rVV10": -0.59, "CCSD(T) on a cluster": -0.64, "HSE06-D3(BJ)": -0.71, "rev-vdW-DF2": -0.52, "RPBE": 0.42, "ωB97M-V": -0.66}, "agreement": "The slab's 4 methods with dispersion agree on the sign, and span 0.19 eV, or 32% of r²SCAN+rVV10's value. RPBE, without dispersion, has the opposite sign to r²SCAN+rVV10."}, {"quantity": "reaction energy", "definition": "The energy of the products apart less that of the reactants apart. It's negative where the step releases energy. The surface after was relaxed from this path's end, and may not be in its lowest form.", "eV": {"r²SCAN+rVV10": -0.81, "CCSD(T) on a cluster": -0.86, "HSE06-D3(BJ)": -0.99, "rev-vdW-DF2": -0.82, "RPBE": -0.34, "ωB97M-V": -0.76}, "agreement": "The slab's 4 methods with dispersion agree on the sign, and span 0.23 eV, or 28% of r²SCAN+rVV10's value. RPBE, without dispersion, has the same sign as r²SCAN+rVV10."}, {"quantity": "reaction energy before anything leaves", "definition": "The energy of the path's end less that of the reactants apart.", "eV": {"r²SCAN+rVV10": -1.01, "CCSD(T) on a cluster": -1.08, "HSE06-D3(BJ)": -1.22, "rev-vdW-DF2": -0.99, "RPBE": -0.13, "ωB97M-V": -1.02}, "agreement": "The slab's 4 methods with dispersion agree on the sign, and span 0.23 eV, or 23% of r²SCAN+rVV10's value. RPBE, without dispersion, has the same sign as r²SCAN+rVV10."}, {"quantity": "desorption energy of what leaves", "definition": "The energy of the products apart less that of the path's end. It includes the surface's relaxation afterwards, and no barrier to it was searched for.", "eV": {"r²SCAN+rVV10": 0.21, "CCSD(T) on a cluster": 0.22, "HSE06-D3(BJ)": 0.23, "rev-vdW-DF2": 0.17, "RPBE": -0.2, "ωB97M-V": 0.25}, "agreement": "The slab's 4 methods with dispersion agree on the sign, and span 0.08 eV, or 38% of r²SCAN+rVV10's value. RPBE, without dispersion, has the opposite sign to r²SCAN+rVV10.", "zero_point_term_to_add_eV": {"r²SCAN+rVV10": -0.04}}], "rate_constants": {"about": "log₁₀ of rates in s⁻¹ over one saddle at one site, by harmonic transition-state theory. Each takes its method's energies, and r²SCAN+rVV10's quantum vibrations of the atoms that the zero-point terms cover, with those under 50 cm⁻¹ raised to that. The spread is that of the methods with dispersion. It isn't the whole error, since tunnelling, other paths, anharmonic motion and the other atoms' entropy are left out. None is given where a barrier is too low for the theory, or from a molecule that the method binds by under 3kT. They haven't been checked against measurements, and aren't rates of growth or etching.", "tables": [{"of": "From the path's start over the saddle. The molecule can desorb instead, so this doesn't rank gases by how readily they react.", "rates": [{"celsius": 100, "log10_per_second": {"r²SCAN+rVV10": -2.1, "CCSD(T) on a cluster": -6.9, "HSE06-D3(BJ)": -2.7, "rev-vdW-DF2": -1.9, "RPBE": null, "ωB97M-V": -7.5}, "spread_in_decades": 5.6}, {"celsius": 200, "log10_per_second": {"r²SCAN+rVV10": 1.0, "CCSD(T) on a cluster": -2.8, "HSE06-D3(BJ)": 0.5, "rev-vdW-DF2": 1.1, "RPBE": null, "ωB97M-V": -3.3}, "spread_in_decades": 4.4}, {"celsius": 300, "log10_per_second": {"r²SCAN+rVV10": 3.0, "CCSD(T) on a cluster": -0.1, "HSE06-D3(BJ)": 2.6, "rev-vdW-DF2": 3.1, "RPBE": null, "ωB97M-V": -0.5}, "spread_in_decades": 3.6}, {"celsius": 400, "log10_per_second": {"r²SCAN+rVV10": 4.4, "CCSD(T) on a cluster": 1.8, "HSE06-D3(BJ)": 4.1, "rev-vdW-DF2": 4.6, "RPBE": null, "ωB97M-V": 1.5}, "spread_in_decades": 3.1}]}, {"of": "Backwards from the path's end over the saddle. The molecule can desorb instead, so this doesn't rank gases by how readily they react.", "rates": [{"celsius": 100, "log10_per_second": {"r²SCAN+rVV10": -7.5, "CCSD(T) on a cluster": -12.5, "HSE06-D3(BJ)": -9.2, "rev-vdW-DF2": -7.8, "RPBE": null, "ωB97M-V": -11.8}, "spread_in_decades": 5.0}, {"celsius": 200, "log10_per_second": {"r²SCAN+rVV10": -3.5, "CCSD(T) on a cluster": -7.5, "HSE06-D3(BJ)": -4.9, "rev-vdW-DF2": null, "RPBE": null, "ωB97M-V": -6.9}}, {"celsius": 300, "log10_per_second": {"r²SCAN+rVV10": -0.9, "CCSD(T) on a cluster": -4.2, "HSE06-D3(BJ)": -2.0, "rev-vdW-DF2": null, "RPBE": null, "ωB97M-V": -3.7}}, {"celsius": 400, "log10_per_second": {"r²SCAN+rVV10": null, "CCSD(T) on a cluster": -1.8, "HSE06-D3(BJ)": 0.0, "rev-vdW-DF2": null, "RPBE": null, "ωB97M-V": -1.5}}]}]}, "notes": ["A separate search over sites and conformers found no product of this equation alone that lies more than 0.05 eV below this path's."], "states": {"about": "All of these are r²SCAN+rVV10's, unless a key names another method. An atom's number is its place in the cell, and a bonded neighbour is any atom within about 1.3 times the sum of the covalent radii, which at a saddle can be a mere contact. Energies count from the surface before the step, with any arriving gas far away. An imaginary wavenumber is from DFT's curvature along a direction that the optimiser's model gave, so its size is a lower limit. Stiff vibrations are the harmonic ones above 1300 cm⁻¹, of the atoms around the reacting bonds alone. Bader's charges are left out where their basins were doubtful, and on a slab with covalent bonds between like atoms, where their signs can mislead. Löwdin's are on another scale, and are too positive by the electrons that their orbitals miss, as their mean shows. A slab's gap and edges are those of the whole thin slab at its k-points, surface states and underside included, so they aren't the material's own. Those points omit Γ, so they can overstate even the slab's gap, and serve only to compare states. Where a molecule has no bound empty level, its LUMO is a state of its box. The dipole is the whole cell's, and is positive where its positive end is on top.", "in_order": [{"state": "the surface before the step", "is": "a minimum", "lengths_Å": {"Si55–H79": 1.49}, "stiff_vibrations_per_cm": [2058, 2159], "bonded_neighbours_Å": {"Si55": "H79 1.49, Si47 2.35, Si48 2.36, Ge54 2.45", "H79": "Si55 1.49"}, "loewdin_charges_e": {"Si55": 0.17, "H79": -0.04, "mean of all atoms": 0.03}, "gap_eV": {"r²SCAN+rVV10": 1.68, "HSE06-D3(BJ)": 2.07}, "band_edges_from_the_vacuum_eV": {"r²SCAN+rVV10": {"highest_filled": -5.06, "lowest_empty": -3.38}, "HSE06-D3(BJ)": {"highest_filled": -5.27, "lowest_empty": -3.2}}, "dipole_e_Å": 0.01}, {"state": "the arriving gas", "is": "a molecule of AlC₅H₁₃O", "lengths_Å": {"Al81–C86": 1.95}, "bonded_neighbours_Å": {"Al81": "O93 1.70, C82 1.94, C86 1.95", "C86": "H87 1.09, H89 1.09, H88 1.09, Al81 1.95"}, "loewdin_charges_e": {"Al81": 1.27, "C86": -0.9, "mean of all atoms": 0.03}, "homo_lumo_gap_eV": {"r²SCAN+rVV10": 5.97, "HSE06-D3(BJ)": 6.39}}, {"state": "the path's start", "is": "a minimum", "energy_eV": -0.59, "lengths_Å": {"H79–C86": 3.01, "Al81–Si55": 3.26, "Si55–H79": 1.52, "Al81–C86": 1.96}, "bonded_neighbours_Å": {"Si55": "H79 1.52, Si47 2.35, Si48 2.35, Ge54 2.45", "H79": "Si55 1.52, Al81 2.01", "Al81": "O93 1.71, C82 1.96, C86 1.96, H79 2.01", "C86": "H87 1.09, H88 1.09, H89 1.10, Al81 1.96"}, "loewdin_charges_e": {"Si55": 0.24, "H79": -0.1, "Al81": 1.16, "C86": -0.86, "mean of all atoms": 0.03}, "gap_eV": {"r²SCAN+rVV10": 1.65, "HSE06-D3(BJ)": 2.05}, "dipole_e_Å": 0.01, "other_bonds_since_the_reactants": "H79–Al81 formed"}, {"state": "the saddle", "is": "a saddle", "energy_eV": 0.52, "lengths_Å": {"H79–C86": 1.54, "Al81–Si55": 2.68, "Si55–H79": 1.86, "Al81–C86": 2.09}, "angles_deg": {"Si55–H79–C86": 177, "Al81–C86–H79": 53, "H79–Si55–Al81": 39, "C86–Al81–Si55": 90}, "imaginary_wavenumber_per_cm": 1153, "bonded_neighbours_Å": {"Si55": "H79 1.86, Si47 2.36, Si48 2.36, Ge54 2.47, Al81 2.68", "H79": "Al81 1.70, Si55 1.86", "Al81": "H79 1.70, O93 1.70, C82 1.94, C86 2.09, Si55 2.68", "C86": "H87 1.09, H89 1.09, H88 1.10, Al81 2.09"}, "loewdin_charges_e": {"Si55": -0.06, "H79": 0.13, "Al81": 1.14, "C86": -0.77, "mean of all atoms": 0.03}, "gap_eV": {"r²SCAN+rVV10": 1.68, "HSE06-D3(BJ)": 2.08}, "dipole_e_Å": 0.2}, {"state": "the path's end", "is": "a minimum", "energy_eV": -1.01, "lengths_Å": {"H79–C86": 1.09, "Al81–Si55": 2.45, "Si55–H79": 3.52, "Al81–C86": 3.2}, "bonded_neighbours_Å": {"Si55": "Si47 2.36, Si48 2.37, Al81 2.45, Ge54 2.47", "H79": "C86 1.09", "Al81": "O93 1.69, C82 1.94, Si55 2.45", "C86": "H87 1.09, H89 1.09, H88 1.09, H79 1.09"}, "loewdin_charges_e": {"Si55": -0.13, "H79": 0.17, "Al81": 1.01, "C86": -0.63, "mean of all atoms": 0.03}, "gap_eV": {"r²SCAN+rVV10": 1.69, "HSE06-D3(BJ)": 2.08}, "dipole_e_Å": 0.07}, {"state": "the surface after the step", "is": "a minimum", "lengths_Å": {"Al81–Si55": 2.45}, "stiff_vibrations_per_cm": [1433, 1436, 2056, 3009, 3086, 3100], "bonded_neighbours_Å": {"Si55": "Si47 2.36, Si48 2.36, Al81 2.45, Ge54 2.47", "Al81": "O93 1.69, C82 1.94, Si55 2.45"}, "loewdin_charges_e": {"Si55": -0.14, "Al81": 1.02, "mean of all atoms": 0.03}, "gap_eV": {"r²SCAN+rVV10": 1.69, "HSE06-D3(BJ)": 2.08}, "band_edges_from_the_vacuum_eV": {"r²SCAN+rVV10": {"highest_filled": -5.02, "lowest_empty": -3.32}, "HSE06-D3(BJ)": {"highest_filled": -5.25, "lowest_empty": -3.16}}, "dipole_e_Å": 0.04}, {"state": "the leaving gas", "is": "a molecule of CH₄", "lengths_Å": {"H79–C86": 1.09}, "bonded_neighbours_Å": {"H79": "C86 1.09", "C86": "H79 1.09, H87 1.09, H88 1.09, H89 1.09"}, "loewdin_charges_e": {"H79": 0.21, "C86": -0.65, "mean of all atoms": 0.04}, "homo_lumo_gap_eV": {"r²SCAN+rVV10": 9.74, "HSE06-D3(BJ)": 10.18}}]}, "structures": {"about": "Positions in Å of the reacting groups and the atoms that hold them, with the vacuum along +z. The slab is periodic in its plane, so two bonded atoms may be printed a cell apart. The minima and saddles are r²SCAN+rVV10's.", "the path's start": "Si47 -1.31 9.59 13.94; Si48 1.47 12.37 13.79; Ge54 2.28 8.87 15.13; Si55 0.54 10.59 15.01; H79 0.25 11.14 16.39; Al81 -0.72 10.47 18.02; C82 0.34 11.69 19.12; H83 0.13 12.73 18.86; H84 1.41 11.53 19.03; H85 0.09 11.58 20.19; C86 -2.55 10.93 17.47; H87 -2.83 11.93 17.81; H88 -3.27 10.22 17.90; H89 -2.69 10.91 16.39; C90 -0.56 6.90 19.22; C91 0.42 7.81 18.49; C92 1.47 8.38 19.43; O93 -0.30 8.82 17.82; H94 -0.04 6.05 19.67; H95 -1.32 6.53 18.53; H96 -1.06 7.46 20.02; H97 0.94 7.22 17.72; H98 2.16 9.04 18.89; H99 0.99 8.96 20.23; H100 2.05 7.58 19.89", "the saddle": "Si47 -1.27 9.60 13.92; Si48 1.45 12.35 13.84; Ge54 2.26 8.88 15.12; Si55 0.49 10.61 15.12; H79 -0.50 11.23 16.57; Al81 0.43 10.51 17.79; C82 1.94 11.46 18.55; H83 1.89 12.53 18.36; H84 2.90 11.11 18.16; H85 1.97 11.31 19.64; C86 -1.31 11.66 17.80; H87 -1.14 12.74 17.79; H88 -1.49 11.33 18.84; H89 -2.23 11.42 17.25; C90 -0.59 6.85 19.18; C91 0.50 7.71 18.57; C92 1.64 7.96 19.55; O93 -0.08 8.93 18.14; H94 -0.20 5.87 19.46; H95 -1.40 6.71 18.47; H96 -0.99 7.33 20.08; H97 0.91 7.19 17.69; H98 2.44 8.55 19.09; H99 1.28 8.50 20.43; H100 2.08 7.01 19.88", "the path's end": "Si47 -1.27 9.61 13.92; Si48 1.44 12.33 13.81; Ge54 2.26 8.89 15.10; Si55 0.50 10.61 15.13; H79 -2.56 11.15 16.78; Al81 0.11 11.36 17.43; C82 -0.08 13.22 17.95; H83 -0.19 13.88 17.09; H84 0.80 13.55 18.51; H85 -0.95 13.37 18.60; C86 -3.07 11.09 17.75; H87 -3.62 12.01 17.91; H88 -2.35 10.93 18.56; H89 -3.76 10.25 17.72; C90 -0.90 8.15 19.28; C91 0.32 8.77 18.63; C92 1.60 8.37 19.33; O93 0.20 10.18 18.65; H94 -0.83 7.06 19.27; H95 -1.81 8.44 18.76; H96 -0.97 8.48 20.32; H97 0.37 8.42 17.58; H98 2.47 8.85 18.86; H99 1.56 8.68 20.38; H100 1.75 7.29 19.29"}, "run_times": ["search for the step's paths with the learned potential PET-MAD and D3(BJ) (100 atoms): 4,110 s on 16 vCPUs (AMD EPYC).", "first guesses at the step's saddles with the learned potential PET-MAD and D3(BJ) (100 atoms): 214 s on 16 vCPUs (Intel Xeon).", "searches for saddles and their ends with a learned potential, and not DFT, 3 runs (100 atoms): 30 to 82 s each on one shared H100.", "turning groups about their bonds, with no energies: 3 s on 4 vCPUs (AMD EPYC).", "relaxations with a learned potential, and not DFT, 2 runs (95 to 100 atoms): 30 to 45 s each on one shared H100.", "checks of the proposed structures with the learned potential PET-MAD and D3(BJ), 2 runs (100 atoms): 53 to 148 s each on 8 vCPUs (AMD EPYC).", "r²SCAN+rVV10 relaxation in our DFT code, with the learned potential PET-MAD choosing the steps, 10 runs (80 to 100 atoms): 56 to 372 s each on 16 vCPUs (AMD EPYC, Intel Xeon).", "r²SCAN+rVV10 single point in our DFT code, with a search for lower electronic states, 13 runs (80 to 100 atoms): 98 to 339 s each on 16 vCPUs (AMD EPYC, Intel Xeon).", "r²SCAN+rVV10 relaxation of a molecule in our DFT code, with the learned potential PET-MAD choosing the steps, 3 runs (5 to 20 atoms): 21 to 46 s each on 8 vCPUs (AMD EPYC).", "r²SCAN+rVV10 single point of a molecule in our DFT code, with a search for lower electronic states, 3 runs (5 to 20 atoms): 20 to 35 s each on 8 vCPUs (AMD EPYC).", "r²SCAN+rVV10 search for saddles and their ends in our DFT code, with the learned potential PET-MAD choosing the steps (100 atoms): 2,235 s on 16 vCPUs (AMD EPYC).", "search for the lowest product with the learned potential PET-MAD and D3(BJ) (100 atoms): 396 s on 16 vCPUs (AMD EPYC).", "rev-vdW-DF2 single point of a molecule in our DFT code, with a search for lower electronic states, 2 runs (5 to 20 atoms): 18 to 29 s each on 8 vCPUs (AMD EPYC).", "RPBE single point of a molecule in our DFT code, with a search for lower electronic states, 2 runs (5 to 20 atoms): 10 to 18 s each on 8 vCPUs (AMD EPYC).", "HSE06-D3(BJ) single point of a molecule in our DFT code, with a search for lower electronic states (20 atoms): 15 s on one H200.", "ωB97M-V single point of a molecule in our DFT code, with a search for lower electronic states (20 atoms): 18 s on one H200.", "HSE06-D3(BJ) single point of a molecule in our DFT code, with a search for lower electronic states (5 atoms): 19 s on 8 vCPUs (AMD EPYC).", "ωB97M-V single point of a molecule in our DFT code, with a search for lower electronic states (5 atoms): 48 s on 8 vCPUs (AMD EPYC).", "rev-vdW-DF2 single point in our DFT code, with a search for lower electronic states (80 atoms): 99 s on 16 vCPUs (AMD EPYC).", "RPBE single point in our DFT code, with a search for lower electronic states (80 atoms): 57 s on 16 vCPUs (AMD EPYC).", "HSE06-D3(BJ) single point in our DFT code, with a search for lower electronic states (80 atoms): 23 s on one H100.", "ωB97M-V single point in our DFT code, with a search for lower electronic states (80 atoms): 48 s on one H100.", "rev-vdW-DF2 single points on 4 structures in our DFT code, with a search for lower electronic states (100 atoms): 407 s on 16 vCPUs (Intel Xeon).", "RPBE single points on 4 structures in our DFT code, with a search for lower electronic states (100 atoms): 481 s on 16 vCPUs (Intel Xeon).", "HSE06-D3(BJ) single points on 4 structures in our DFT code, with a search for lower electronic states (100 atoms): 127 s on one H100.", "ωB97M-V single points on 4 structures in our DFT code, with a search for lower electronic states (100 atoms): 205 s on one H100.", "r²SCAN+rVV10 force constants by finite differences in our DFT code, 5 runs (80 to 100 atoms): 840 to 1,619 s each on 16 vCPUs (AMD EPYC, Intel Xeon).", "r²SCAN+rVV10 force constants by finite differences in our DFT code, 2 runs (5 to 20 atoms): 94 to 292 s each on 8 vCPUs (AMD EPYC).", "single points of a molecule or a capped cluster in HSE06-D3(BJ), ωB97M-V, r²SCAN+rVV10, in a triple-zeta basis, in our DFT code, 7 runs (5 to 34 atoms): 4 to 82 s each on 8 vCPUs (AMD EPYC, Intel Xeon).", "CCSD(T) of a molecule or a capped cluster in a triple-zeta basis, with MP2 in a quadruple-zeta one, in our DFT code, 2 runs (5 to 14 atoms): 5 to 43 s each on 8 vCPUs (AMD EPYC, Intel Xeon).", "CCSD(T) of a molecule or a capped cluster in a triple-zeta basis, with MP2 in a quadruple-zeta one, in our DFT code (20 atoms): 32 s on 16 vCPUs (AMD EPYC).", "CCSD(T) of a molecule or a capped cluster in a triple-zeta basis, with MP2 in a quadruple-zeta one, in our DFT code, 4 runs (29 to 34 atoms): 152 to 786 s each on 32 vCPUs (AMD EPYC, Intel Xeon)."]}